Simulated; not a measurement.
{"formula": "TiTa2B6", "space_group": "P6/mmm", "property": "electric field gradients and quadrupole couplings", "method": {"name": "r²SCAN", "program": "dft", "known_error": "In our tests on 74 crystals, 83 quadrupole couplings of various elements lay typically 10% from the measured ones, and within 25% four times in five, though small ones can be far off."}, "notes": ["The gradients are for atoms at rest. Vzz is the tensor's principal value of largest size. A coupling is the size of eQVzz/h, for the isotope's tabulated quadrupole moment Q (Stone, IAEA, INDC(NDS)-0833, 2021).", "Spin–orbit coupling is left out, which can move the gradients at and beside Ta. In our tests it moved some heavy elements' by next to nothing, and Bi's in Bi₂Se₃ by over half."], "caution": "Some of these results are doubtful; see the notes after them.", "values": {"sites": {"Ti": {"Vzz_1e21_V_per_m2": 1.52, "asymmetry": 0.0, "isotope": "49Ti", "quadrupole_coupling_size_MHz": 9.08, "highest_NQR_line_MHz": 1.95}, "Ta": {"Vzz_1e21_V_per_m2": 10.2, "asymmetry": 0.0, "isotope": "181Ta", "quadrupole_coupling_size_MHz": 785, "highest_NQR_line_MHz": 168}, "B": {"Vzz_1e21_V_per_m2": -0.09, "asymmetry": 0.58, "Vzz_axis": "at right angles to c", "isotope": "11B", "quadrupole_coupling_size_MHz": 0.092, "highest_NQR_line_MHz": 0.049}}}, "structure": {"cell": {"a": 5.323, "c": 3.268}, "sites": [["Ti", "1a", 0, 0, 0], ["Ta", "2c", "1/3", "2/3", 0], ["B", "6k", 0.3307, 0, 0.5]], "relaxed_in": "r²SCAN", "starting_structure": "a guess, made by putting other elements into a known structure and scaling its cell"}, "ground_state": {"method": "r²SCAN", "program": "dft", "energy_above_hull_meV_per_atom": 19, "magnetic_order": "none"}, "notes_on_the_results": {"notes": ["By Löwdin's projections, B's p orbital along the axis of Vzz holds 0.87 electrons, and the two across it 0.89 each on average. These counts move charge from anions to cations, so they compare only between sites with like neighbours, and to about 0.03 electron. In our tests an imbalance of under 0.2 electron followed the gradient poorly.", "At Ti and Ta, a coarser mesh of k-points may change the gradient by up to a quarter, or by 0.04 × 10²¹ V/m² where it is small."]}, "run_times": {"this_property": ["r²SCAN single point with electric field gradients (9 atoms, 6,400 k-points): 8 s on 16 vCPUs (AMD EPYC).", "r²SCAN single point with electric field gradients (9 atoms, 2,736 k-points): 11 s on 4 vCPUs (AMD EPYC).", "r²SCAN single point (9 atoms, 1,500 k-points): 11 s on 4 vCPUs (AMD EPYC).", "Together these used 3.6 vCPU-minutes."]}}